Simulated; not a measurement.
{"formula": "Te2O3F2", "space_group": "P-1", "property": "point defect", "of": {"defect": "Te vacancy", "site": ["Te", "2i", 0.1189, 0.4026, 0.2151]}, "method": {"name": "HSE06 supercell at one k-point, with the atoms held where r²SCAN+rVV10 left them after a search in PBEsol, and corrected for its size", "program": "VASP 6.6.1, with our DFT code for the band gap and the permittivities, and pydefect 0.10.1 for the correction", "known_error": "This sort of defect wasn't checked systematically, but donors' levels deeper than 0.1 eV were 0.3 eV from measured ones on average, and anion vacancies' 0.5 eV; it binds localised holes less deeply than our study in r²SCAN, by up to 2 eV in the widest gaps."}, "notes": ["Charges from +2 to −4 were calculated, in a supercell of 70 atoms whose images lie 9.9 Å apart. There, at one mean-value k-point, away from Γ, VASP relaxed 47 defect structures with PBEsol, and then, with r²SCAN+rVV10, the best at each charge that the defect held. A relaxation stops, often at its first step in the second functional, once it is predicted to gain under 4 meV more in the first or 8 meV in the second, and that gain is counted. One that runs out of steps may have up to 50 meV left. The size correction (after Kumagai and Oba) uses a static permittivity of 8 to 21 by axis. Of two sites it is on the one that is lowest at a charge of −4, by 0.15 eV in PBEsol. Its other charges were started only there, and on another site its levels may differ.", "Each charge's spin was chosen at a k-point that splits degenerate levels, and in PBEsol unless another came close there, so a higher one may be the true one. Only the nearest neighbours are listed, so longer bonds may be left out.", "The remaining notes are on the crystal's structure and ground state.", "The gap in r²SCAN+rVV10 is typically 20 to 30% too narrow, by our tests."], "caution": "Some of these results are doubtful; see the notes after them.", "values": {"host_band_gap_eV": 4.66, "stable_charges": null, "transition_levels": [{"charges": "+2/0", "above_valence_band_eV": null, "below_conduction_band_eV": null}, {"charges": "0/-4", "above_valence_band_eV": 2.17, "below_conduction_band_eV": 2.49}]}, "structure": {"cell": {"a": 5.073, "b": 6.225, "c": 6.821, "alpha": 98.32, "beta": 110.6, "gamma": 92.58}, "sites": [["Te", "2i", 0.1189, 0.4026, 0.2151], ["Te", "2i", 0.364, 0.0279, 0.7552], ["O", "2i", 0.0104, 0.8726, 0.7044], ["O", "2i", 0.14, 0.6838, 0.0665], ["O", "2i", 0.3874, 0.1504, 0.0699], ["F", "2i", 0.1762, 0.4606, 0.708], ["F", "2i", 0.3897, 0.8019, 0.5224]], "relaxed_in": "r²SCAN+rVV10", "starting_structure": "a calculated one from the Materials Project"}, "ground_state": {"method": "r²SCAN+rVV10", "program": "our DFT code", "energy_above_hull_meV_per_atom": 0, "magnetic_order": "none"}, "notes_on_the_results": {"notes": ["VASP then ran HSE06 on seven of the defect's structures and on the perfect cell, with the atoms held. Those are the states that were stable in r²SCAN or might become so, and the hybrid hasn't tested any other charge. The valence-band top is the perfect cell's highest level, moved by r²SCAN's step from its k-point to the true top, and the gap of 4.7 eV is HSE06's by our DFT code. These values leave out spin–orbit coupling, which narrows the ground state's gap by 0.06 eV.", "As the Fermi level rises through the gap, the defect's charge seems to go from +2 to 0, then −4. (+2/0) isn't settled: at a charge of +1, its electron might trap itself in so polar a crystal, and no distortion that would trap it was calculated. Whatever that state's energy, the charges +2 and 0 cross 0.45 eV above the valence-band top and 4.21 eV below the conduction-band bottom. The charge of 0 may not be stable at all, since the state at a charge of +1 may lie lower. (0/−4) lies 2.17 eV above the valence-band top and 2.49 eV below the conduction-band bottom. It takes more than one electron at once (negative U), and there the charge −1 lies 0.15 eV higher, −2 lies 0.41 eV higher and −3 lies 0.37 eV higher.", "Counting from the valence-band top, the study from r²SCAN+rVV10's energies, in the same gap, has (+2/0) unsettled at 0.44 eV; (0/−3) at 2.02 eV; (−3/−4) at 2.06 eV. That study's energy at a charge of −3 isn't plain r²SCAN's, whose self-interaction tends to spread a carrier. The trapped hole's energy is taken from its orbital, as calculated in the same structure without that carrier.", "At a charge of −4, its 3 nearest O (at first 1.89 to 2.16 Å away) move by 0.1 to 0.4 Å outwards, and its nearest F (at first 1.94 Å away) moves about 0.65 Å outwards. At a charge of 0, with two unpaired electrons and 98% of the atoms' spin on two O, its 3 nearest O (at first 1.89 to 2.16 Å away) move by up to 0.3 Å outwards and 0.8 Å inwards, and its nearest F (at first 1.94 Å away) moves about 0.6 Å outwards, and two O have formed a bond of 1.21 Å. At a charge of +2, one O atom nearby moves 2.5 Å, into the empty site, and then has 2 O at 1.26 Å.", "At a charge of −2, HSE06 leaves a force of 1.2 eV/Å, net of any in the perfect cell, on an atom of a localised state that misses being stable by 0.41 eV, so that state might gain up to some tenths of an eV by relaxing. With self-interaction taken out, the study in r²SCAN traps a hole 2.06 eV from the valence-band top, at a charge of −3. Methods can differ by half an eV or more on such a carrier, even on one structure.", "At a charge of +1 at least one starting structure didn't settle, or rearranged the whole cell, and is left out. At a charge of −2 or above, the vacancy's holes can bond the anions around it in many ways. So further starting structures brought those anions together, or moved one towards the empty site. The most promising new structures, if any, were also relaxed in r²SCAN+rVV10, and count where it finds them clearly lower. A still lower one isn't ruled out.", "HSE06 often makes so wide a gap too narrow, by a few tenths of an eV or, in the widest, by over 2 eV, so levels may lie further from one edge or both than is given, and one just inside the true gap may be missed."]}, "run_times": {"this_property": ["Our DFT code, r²SCAN single point (14 atoms, 48 k-points): 10 s on 4 vCPUs (AMD EPYC).", "Our DFT code, r²SCAN single point (14 atoms, 210 k-points): 9 s on 16 vCPUs (AMD EPYC).", "Our DFT code, r²SCAN single point with band energies, 2 runs (14 atoms): 8 s (112 k-points, bands at 4 k-points) and 11 s (48 k-points, bands at 179 k-points) on 16 vCPUs (AMD EPYC).", "Our DFT code, r²SCAN single point with band energies, 2 runs (14 atoms, 48 k-points): 11 s (bands at 15 k-points) and 12 s (bands at 38 k-points) on 4 vCPUs (AMD EPYC).", "Our DFT code, HSE06 single point with band energies (14 atoms, 36 k-points, bands at 6 k-points): 83 s on 16 vCPUs (AMD EPYC).", "Our DFT code, r²SCAN DFPT Γ-point phonons, permittivity and Born charges with their ground state (14 atoms, 48 k-points, further k-points of its own for the field's response): 34 s on 16 vCPUs (AMD EPYC).", "pydefect, finite-size charge corrections, 58 runs: 2 to 4 s each on 4 vCPUs, summing to 2.4 min.", "Its runs, timed or not, include those on the perfect crystal, and the semilocal search for the defect's structures."]}}